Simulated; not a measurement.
{"formula": "TlTaSi3O9", "space_group": "P-6c2", "property": "spin–orbit splittings at the band edges", "method": {"name": "r²SCAN with spin–orbit coupling", "program": "dft", "known_error": "In our tests on 11 semiconductors with no atom heavier than tellurium, r²SCAN's split-off energies were typically 5% under the measured ones (in Carrier and Wei, arXiv:cond-mat/0403409), while its gaps are usually too narrow, and its spin splittings have had only one test against measurement (Sakano et al., arXiv:1205.3005)."}, "notes": ["The bands, and so the gap, were made self-consistent with spin–orbit coupling, with no atom moved.", "Coordinates of k are in the reciprocal axes of the conventional cell.", "The remaining notes are on the crystal's structure and ground state.", "In a wide-gap oxide of Ti, V, Nb, Ta, Mo or W, the gap in r²SCAN is typically 0 to 15% below the measured edge of absorption, by our tests.", "With spin–orbit coupling a gap in r²SCAN is usually too narrow, so it needn't be nearer the real one than the gap without."], "structure": {"cell": {"a": 6.847, "c": 9.831}, "sites": [["Tl", "2a", 0, 0, 0], ["Ta", "2c", "1/3", "2/3", 0], ["Si", "6k", 0.4564, 0.0533, 0.25], ["O", "6k", 0.4202, 0.2718, 0.25], ["O", "12l", 0.0943, 0.4347, 0.1154]], "relaxed_in": "r²SCAN", "starting_structure": "a guess, made by putting other elements into another crystal's structure, and relaxing or resizing it with learned potentials"}, "values": {"r²SCAN_gap_without_the_coupling_eV": 4.76, "r²SCAN_gap_with_the_coupling_eV": 4.6, "valence_top_at": "K", "conduction_bottom_at": "near k = (0.21, 0.17, 0)", "valence_spin_splitting_meV": 14, "conduction_spin_splitting_meV": 32}, "ground_state": {"method": "r²SCAN", "program": "dft", "energy_above_hull_meV_per_atom": 0, "magnetic_order": "none"}, "notes_on_the_results": {"notes": ["Without the coupling, the conduction edge at M has three levels within 133 meV. With it, the second pair of levels there lies 155 meV higher than the first, and the third 309 meV higher. The closest fit to one threefold level has a split-off energy of 212 meV. That doesn't count as a value, since the fit misses one of the levels by 39 meV.", "Without the coupling, the valence edge isn't a threefold level that lies clear of the other bands, so it gets no split-off energy.", "Spins at the valence edge: the band's two branches lie 14 meV apart, with their spins along [0 0 1]. The edge is a valley away from the k-points at which time reversal makes them meet, so it has no linear coefficient. Of such points the band comes nearest to the edge at M, 54 meV lower, near which its branches part by 2αk, with α of 0.07 eV Å along [0 1 0] and next to nothing across it.", "Spins at the conduction edge: the band's two branches lie 32 meV apart, with their spins along [0 0 1]. The edge is a valley away from the k-points at which time reversal makes them meet, so it has no linear coefficient. Of such points the band comes nearest to the edge at M, 12 meV higher, near which its branches part by 2αk, with α of 0.14 eV Å across [2 1 0] and next to nothing along it."]}, "run_times": {"this_property": ["r²SCAN+SOC single point with band energies (28 atoms, 48 k-points, with a search for the band edges over many further k-points): 41 s on 16 vCPUs (AMD EPYC)."]}}